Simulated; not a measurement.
{"material": "amorphous SiO₂/largely crystalline HfO₂ with an oxide layer of 50% P and 50% Yb, at 3.6×10¹⁴ cations/cm²", "family": "thinner and thicker dipole layers between amorphous silica and largely crystalline hafnia", "design": {"dopant": "P", "codopant": "Yb", "share": 50, "cations": 4}, "added_cations_1e14_per_cm2": {"P": 1.81, "Yb": 1.81}, "method": "Learned potentials made this structure. NEP89 quenched the two films, and PET-MAD relaxed them, and then, with every mass set to 25 u, melted the middle of the stack at 5000 K, held it at 3200 K for 4.5 ps, cooled it to 1400 K in 9 ps and then to 100 K, and relaxed it. r²SCAN in VASP at 420 eV (PAW, Γ point, dipole correction) then relaxed it for up to 12 steps, towards 0.12 eV/Å. Atoms tagged 0 stayed where the potentials put them, and those tagged 2 moved as one body. A threshold shift is the vacuum step of a blank, which is the same stack with a layer of HfO₂, less this stack's. The learned potential is poor for open 4f shells, so it melted Lu in place of Yb, and only the DFT relaxation tells the two apart. There Yb is trivalent, with its 4f electrons held in the core, so their levels are left out of the gap. In trials with P alone, at eight cations a cell, no chain of bonds joined the silica to the hafnia in 3 of 16 cells. The shift of such a cell is that of two separate faces with the oxide between them, and not of a bonded gate stack. Our DFT code has no PAW file of Eu, Gd or Yb with 4f in the core, so VASP calculated these cells. The undoped ones are our DFT code's. The blank's layer has as many cations as this one. What HSE06 adds to the blank is taken from a blank with eight. No cell was tested for whether bonds still join the silica to the hafnia.", "check_against_measurements": "At this dose the method failed its check. With La, Al and Y, mean shifts from the blank were 0.165 V off, where predicting no shift gives 0.166, though the three came out in the measured order. From the stack with no layer, which wasn't the check's zero, they were 0.05 V off. The measured values were interpolated or scaled from other doses, and the other elements and quantities are unchecked at this one. No measured shift was compared for P. No measured shift was compared for Yb.", "limits": "There is no silicon channel, gate metal or fixed charge, and the layer was put at the interface by hand. The potentials have no explicit long-range electrostatics. PET-MAD's energies favour large dipoles more than r²SCAN's do, so it probably exaggerates differences between layers. The slab's free faces can set its gap. The melt's height is fixed by an assumed volume for each oxide, which the added thickness mostly repeats.", "note": "This is one small glass. Its step scatters from glass to glass by 0.6 to 1.2 V, depending on the layer, so only the mean of many is a prediction. A state's shares are of its weight inside VASP's PAW spheres, and another division would give other shares.", "zero_of_the_shifts": "The blank only adds HfO₂ to HfO₂, which should shift nothing, yet its vacuum step lies 0.21 ± 0.05 V from that of the stack with no layer, for an unknown cause. So the zero of these shifts is unsure by about that much, and those from the blank were mostly more negative than the measured ones. This layer's mean shift is negative from the blank and positive from the stack with no layer, so the calculation doesn't show which way it moves a threshold.", "threshold_shift_of_all_cells_V": {"mean": -0.205, "standard_error": 0.078, "cells": 126, "mean_from_the_stack_with_no_layer": 0.014}, "r2SCAN": {"vacuum_step_hafnia_less_silica_eV": 0.205, "slab_gap_eV": 3.886, "highest_filled_state_shares": {"O": 0.95, "Si": 0.0, "Hf": 0.05, "Yb": 0.0, "P": 0.0}, "lowest_empty_state_shares": {"O": 0.45, "Si": 0.22, "Hf": 0.3, "Yb": 0.03, "P": 0.0}, "threshold_shift_V": -1.593, "largest_force_left_eV_per_angstrom": 0.764, "dopants": {"P": {"effective_coordination_number": 3.89, "oxygen_bond_angstrom": 1.526, "share_of_its_oxygens_on_Si": 0.12, "share_of_its_oxygens_on_Hf": 0.62}, "Yb": {"effective_coordination_number": 5.41, "oxygen_bond_angstrom": 2.206, "share_of_its_oxygens_on_Si": 0.4, "share_of_its_oxygens_on_Hf": 0.7}}, "Si_O_Si_bridges": 42, "oxygens_on_one_Si": 12, "O_O_bonds": 0}, "structure_from_the_learned_potentials": {"cell_angstrom": [10.5, 10.5, 28.0], "elements": "O O Si O Si O O O O O Si Si O O O O O O O Si O O Si O O O O O Si O O O O Si O Si O Si O O Si O O O Si O O O Si O Si Si Si Si Si O O O O O O O O O Si Si Si Si O Si O Si O O O Hf O O O O O O O Hf Hf O O O O O Hf Hf O O O O O O Hf Hf O O Hf O Hf O O Hf Hf O Hf Hf O O Hf O Hf O O Hf O O O O O O Hf O Hf O O Hf O O O Hf O Hf Hf O O Hf Hf O O O Yb O P O P O O Yb O O", "tags": "111011001000011111000100110010101011101010011011010000000011000001111111212212121112222111212211112111111221122112221222212122221122111211222112111111111111", "positions_angstrom": [[1.049, 3.528, 11.583], [10.39, 3.864, 9.345], [2.209, 0.366, 9.44], [2.556, 7.418, 8.679], [0.523, 2.675, 10.314], [7.74, 1.621, 13.746], [2.048, 0.667, 7.852], [3.734, 3.728, 5.919], [1.195, 9.65, 9.751], [0.396, 8.59, 7.635], [4.088, 7.032, 8.329], [5.14, 9.681, 6.8], [4.251, 5.845, 7.241], [2.198, 8.72, 12.279], [4.686, 8.59, 11.9], [7.207, 4.183, 12.455], [0.14, 7.373, 9.923], [0.943, 6.069, 11.961], [7.866, 5.01, 7.53], [4.957, 4.532, 6.603], [5.914, 10.472, 8.001], [8.144, 0.031, 9.348], [1.022, 4.642, 8.492], [4.654, 8.32, 7.539], [7.572, 2.062, 11.069], [6.513, 8.752, 10.128], [7.579, 8.41, 7.83], [7.849, 2.363, 8.269], [7.936, 2.682, 12.56], [9.134, 9.117, 5.758], [9.427, 3.217, 13.092], [1.551, 3.405, 7.581], [7.068, 4.491, 9.854], [1.189, 8.236, 8.983], [6.667, 8.925, 14.652], [10.112, 6.898, 11.372], [4.784, 6.815, 9.746], [7.139, 3.821, 8.349], [5.017, 2.478, 14.672], [9.204, 5.132, 5.387], [1.884, 4.88, 11.298], [6.347, 9.361, 5.724], [3.873, 10.435, 6.127], [2.074, 5.08, 9.68], [5.562, 7.698, 10.867], [7.524, 7.031, 5.643], [2.556, 3.399, 14.17], [1.856, 1.808, 10.042], [2.306, 0.413, 6.269], [3.516, 10.245, 10.217], [7.704, 5.474, 5.981], [7.001, 9.549, 8.825], [0.225, 5.644, 5.774], [2.143, 3.384, 6.039], [7.676, 8.526, 6.205], [5.615, 3.677, 7.82], [6.231, 4.824, 5.575], [2.024, 1.841, 5.535], [3.28, 4.871, 12.105], [9.845, 1.61, 10.241], [0.423, 7.21, 5.318], [0.58, 5.734, 7.368], [1.295, 9.807, 5.603], [1.266, 4.502, 5.21], [0.193, 8.676, 6.043], [3.192, 4.782, 13.758], [7.351, 5.269, 11.243], [8.315, 1.576, 9.704], [8.854, 5.907, 11.214], [5.456, 9.567, 15.582], [3.352, 0.532, 12.657], [3.415, 9.667, 11.788], [9.18, 6.844, 20.956], [7.015, 5.367, 19.005], [7.431, 9.597, 22.729], [5.683, 8.308, 22.349], [9.737, 10.122, 14.429], [2.185, 4.324, 20.766], [1.89, 3.292, 17.72], [3.934, 1.914, 22.788], [9.625, 3.368, 15.803], [2.185, 6.517, 17.104], [4.36, 0.114, 15.13], [9.187, 3.065, 22.354], [0.432, 0.48, 21.255], [5.688, 4.316, 20.769], [0.436, 1.914, 22.783], [1.709, 8.778, 15.275], [7.519, 7.738, 18.611], [7.504, 0.222, 19.164], [9.181, 8.309, 22.348], [2.906, 8.496, 17.143], [3.928, 9.598, 22.724], [7.432, 7.156, 22.776], [4.116, 2.014, 19.07], [7.78, 6.642, 14.167], [0.456, 5.861, 18.961], [6.361, 6.515, 11.652], [7.432, 5.725, 21.249], [6.163, 9.193, 18.715], [7.308, 2.798, 18.497], [1.164, 1.166, 15.001], [2.216, 5.039, 18.51], [0.319, 1.129, 19.126], [0.045, 6.949, 17.164], [3.93, 7.158, 22.775], [3.932, 4.354, 22.721], [2.215, 1.581, 18.545], [8.708, 8.398, 14.518], [0.428, 9.599, 22.72], [3.931, 5.727, 21.249], [8.817, 1.55, 18.529], [4.078, 5.204, 19.128], [7.436, 1.912, 22.79], [3.933, 0.48, 21.261], [0.434, 4.355, 22.717], [1.344, 7.621, 13.717], [5.686, 9.567, 20.771], [2.183, 6.847, 20.951], [5.687, 3.062, 22.356], [2.185, 1.594, 20.967], [4.49, 8.212, 15.776], [5.682, 6.84, 20.959], [0.898, 8.649, 17.789], [2.18, 9.57, 20.766], [9.185, 4.319, 20.766], [2.185, 3.066, 22.352], [5.686, 1.591, 20.974], [3.101, 1.432, 14.378], [6.161, 10.02, 16.952], [9.183, 1.595, 20.97], [7.434, 0.477, 21.262], [10.387, 6.618, 15.021], [6.269, 6.488, 16.881], [2.324, 0.118, 17.22], [2.181, 8.31, 22.345], [9.353, 8.528, 16.391], [5.5, 3.54, 18.821], [0.432, 5.729, 21.244], [7.437, 4.353, 22.724], [9.176, 9.57, 20.769], [0.379, 10.055, 16.268], [9.617, 1.797, 14.704], [0.433, 7.159, 22.771], [4.245, 8.696, 18.554], [4.68, 4.91, 14.524], [8.94, 4.889, 14.62], [2.605, 6.209, 14.18], [5.47, 3.721, 15.366], [9.924, 7.904, 12.647], [7.38, 6.356, 17.908], [4.99, 3.79, 16.821], [9.374, 0.907, 16.736], [5.85, 6.751, 14.866], [8.696, 5.984, 17.206], [6.879, 4.236, 15.243]]}, "structure_after_r2SCAN": {"cell_angstrom": [10.5, 10.5, 28.0], "elements": "O O Si O Si O O O O O Si Si O O O O O O O Si O O Si O O O O O Si O O O O Si O Si O Si O O Si O O O Si O O O Si O Si Si Si Si Si O O O O O O O O O Si Si Si Si O Si O Si O O O Hf O O O O O O O Hf Hf O O O O O Hf Hf O O O O O O Hf Hf O O Hf O Hf O O Hf Hf O Hf Hf O O Hf O Hf O O Hf O O O O O O Hf O Hf O O Hf O O O Hf O Hf Hf O O Hf Hf O O O Yb O P O P O O Yb O O", "tags": "111011001000011111000100110010101011101010011011010000000011000001111111212212121112222111212211112111111221122112221222212122221122111211222112111111111111", "positions_angstrom": [[1.06, 3.449, 11.567], [10.4, 3.855, 9.351], [2.234, 0.34, 9.43], [2.556, 7.418, 8.679], [0.577, 2.624, 10.262], [7.812, 1.505, 13.585], [2.048, 0.667, 7.852], [3.734, 3.728, 5.919], [1.182, 9.654, 9.745], [0.396, 8.59, 7.635], [4.088, 7.032, 8.329], [5.14, 9.681, 6.8], [4.251, 5.845, 7.241], [2.213, 8.569, 12.107], [4.709, 8.571, 11.896], [7.19, 4.185, 12.4], [0.182, 7.307, 9.89], [1.052, 5.948, 11.9], [7.866, 5.01, 7.53], [4.957, 4.532, 6.603], [5.914, 10.472, 8.001], [8.122, 0.036, 9.375], [1.022, 4.642, 8.492], [4.654, 8.32, 7.539], [7.746, 2.182, 11.037], [6.533, 8.738, 10.124], [7.579, 8.41, 7.83], [7.849, 2.363, 8.269], [7.995, 2.75, 12.584], [9.134, 9.117, 5.758], [9.432, 3.325, 13.266], [1.551, 3.405, 7.581], [7.045, 4.538, 9.824], [1.189, 8.236, 8.983], [6.715, 8.945, 14.062], [10.212, 6.776, 11.333], [4.812, 6.807, 9.736], [7.139, 3.821, 8.349], [5.134, 2.338, 14.49], [9.204, 5.132, 5.387], [1.976, 4.746, 11.242], [6.347, 9.361, 5.724], [3.873, 10.435, 6.127], [2.124, 5.021, 9.634], [5.575, 7.692, 10.859], [7.524, 7.031, 5.643], [2.746, 3.456, 14.15], [1.947, 1.805, 10.016], [2.306, 0.413, 6.269], [3.542, 10.174, 10.158], [7.704, 5.474, 5.981], [7.001, 9.549, 8.825], [0.225, 5.644, 5.774], [2.143, 3.384, 6.039], [7.676, 8.526, 6.205], [5.615, 3.677, 7.82], [6.231, 4.824, 5.575], [2.024, 1.841, 5.535], [3.424, 4.662, 11.918], [9.941, 1.529, 10.111], [0.423, 7.21, 5.318], [0.58, 5.734, 7.368], [1.295, 9.807, 5.603], [1.266, 4.502, 5.21], [0.193, 8.676, 6.043], [3.491, 4.729, 13.571], [7.385, 5.264, 11.222], [8.377, 1.581, 9.679], [8.894, 5.874, 11.151], [5.637, 9.55, 15.177], [3.278, 0.468, 12.592], [3.394, 9.599, 11.736], [9.469, 6.948, 20.517], [7.278, 5.486, 18.634], [7.719, 9.701, 22.29], [5.972, 8.412, 21.911], [9.876, 10.202, 14.044], [2.474, 4.428, 20.327], [2.215, 3.327, 17.318], [4.223, 2.018, 22.349], [9.487, 2.995, 16.187], [2.549, 6.646, 16.879], [4.388, 0.017, 14.958], [9.475, 3.169, 21.915], [0.721, 0.584, 20.816], [5.977, 4.42, 20.33], [0.725, 2.018, 22.344], [1.98, 8.756, 14.955], [7.701, 7.851, 18.035], [7.809, 0.421, 18.709], [9.47, 8.413, 21.909], [3.188, 8.615, 16.802], [4.216, 9.702, 22.285], [7.72, 7.26, 22.337], [4.367, 1.969, 18.693], [8.113, 6.629, 14.119], [0.751, 5.836, 18.586], [6.404, 6.535, 11.681], [7.721, 5.829, 20.811], [6.523, 9.437, 18.256], [7.49, 2.9, 18.13], [1.195, 1.252, 14.783], [2.546, 5.055, 18.141], [0.563, 1.263, 18.678], [0.39, 6.938, 16.883], [4.218, 7.262, 22.337], [4.221, 4.458, 22.283], [2.468, 1.62, 18.157], [8.75, 8.57, 14.069], [0.717, 9.704, 22.281], [4.219, 5.831, 20.811], [9.134, 1.822, 17.965], [4.379, 5.278, 18.733], [7.725, 2.016, 22.352], [4.222, 0.584, 20.823], [0.723, 4.459, 22.278], [1.558, 7.4, 13.633], [5.975, 9.671, 20.332], [2.472, 6.951, 20.513], [5.975, 3.166, 21.917], [2.474, 1.698, 20.529], [4.785, 8.147, 15.481], [5.971, 6.945, 20.52], [1.126, 8.711, 17.436], [2.468, 9.674, 20.327], [9.473, 4.423, 20.327], [2.474, 3.17, 21.913], [5.974, 1.695, 20.536], [3.162, 1.423, 14.3], [6.582, 10.032, 16.383], [9.472, 1.699, 20.531], [7.723, 0.581, 20.824], [11.028, 6.11, 14.992], [6.55, 6.346, 16.4], [2.495, 0.199, 16.781], [2.47, 8.414, 21.906], [9.73, 8.34, 15.742], [5.719, 3.538, 18.494], [0.72, 5.833, 20.805], [7.726, 4.457, 22.285], [9.465, 9.674, 20.33], [0.58, 9.996, 15.899], [9.615, 1.687, 14.616], [0.722, 7.263, 22.333], [4.563, 9.08, 18.094], [5.055, 4.765, 14.178], [9.163, 4.858, 14.993], [3.183, 6.304, 13.839], [5.691, 3.577, 15.122], [10.08, 7.792, 12.595], [7.599, 6.404, 17.488], [5.136, 3.785, 16.526], [9.457, 0.552, 16.437], [6.034, 6.747, 14.41], [8.972, 6.006, 16.874], [7.151, 3.875, 15.041]]}, "run_times": ["melt and quench of 2 cells with the learned potential PET-MAD, 64 runs (156 atoms): 1,892 to 5,159 s each on 4 vCPUs (AMD EPYC, Intel Xeon).", "r²SCAN relaxation in VASP, 128 runs (156 atoms): 728 to 9,802 s each on 16 vCPUs (AMD EPYC, Intel Xeon).", "HSE06 single point in VASP, 4 runs (156 atoms): 1,035 to 1,265 s each on 16 vCPUs (AMD EPYC, Intel Xeon)."]}